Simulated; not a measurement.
{"formula": "Cr5O9", "space_group": "P-1", "property": "relaxed structure and formation energy", "method": {"name": "r²SCAN+U (U = 1 eV on Cr)", "program": "dft", "known_error": "On oxides and halides with a U in our tests, it missed measured formation enthalpies by 0.03 eV per atom and volumes by 1% on average. Its competing phases and elements may have used any of our builds. Put on one zero, their energies agreed within 0.13 meV per atom in nine of ten, but about one magnetic run in fifty ended in another state."}, "notes": ["A learned potential took the relaxation's first steps, and DFT finished it. No distortion of lower symmetry was looked for, except any that an order of spins or orbitals brings, so the crystal may be unstable against one.", "The hull is built from a list of measured and predicted phases of these elements, in the same method. Most of those were relaxed by a learned potential and then loosely by DFT, which in a few left the potential's cell as it was.", "The energies of the metals with a U, and of O₂, F₂ and Cl₂, each have a shift that is fitted to measured formation enthalpies.", "The states at the Fermi level are averaged over about 0.1 eV.", "A label such as Cr1 counts that element's sites, in the structure's order.", "The formation energy is relative to Cr's fitted energy and O₂'s fitted energy.", "Our list of phases has no other structure of this formula, so none was compared.", "r²SCAN+U can choose the wrong magnetic order, or give one to a crystal that really has none."], "caution": "Some of these results are doubtful; see the notes after them.", "structure": {"cell": {"a": 5.357, "b": 6.953, "c": 8.278, "alpha": 70.17, "beta": 73.92, "gamma": 72.11}, "sites": [["Cr", "1a", 0, 0, 0], ["Cr", "1c", 0, 0.5, 0], ["Cr", "2i", 0.281, 0.1712, 0.5721], ["Cr", "2i", 0.2885, 0.6709, 0.5739], ["Cr", "2i", 0.3406, 0.1578, 0.2107], ["Cr", "2i", 0.3496, 0.6534, 0.207], ["O", "2i", 0.0134, 0.1883, 0.7678], ["O", "2i", 0.0708, 0.1903, 0.4162], ["O", "2i", 0.0845, 0.1982, 0.0769], ["O", "2i", 0.2591, 0.46, 0.1316], ["O", "2i", 0.283, 0.4888, 0.8008], ["O", "2i", 0.3088, 0.4678, 0.4561], ["O", "2i", 0.3689, 0.8518, 0.9802], ["O", "2i", 0.4138, 0.8688, 0.6359], ["O", "2i", 0.4152, 0.8438, 0.322]], "relaxed_in": "r²SCAN+U (U = 1 eV on Cr)", "before_relaxation": {"source": "a guess, made by putting other elements into another crystal's structure, and relaxing or resizing it with learned potentials", "space_group": "P-1", "cell": {"a": 5.366, "b": 6.94, "c": 8.247, "alpha": 70.35, "beta": 73.79, "gamma": 71.59}, "sites": [["Cr", "1a", 0, 0, 0], ["Cr", "1c", 0, 0.5, 0], ["Cr", "2i", 0.2806, 0.1727, 0.5716], ["Cr", "2i", 0.2893, 0.673, 0.5734], ["Cr", "2i", 0.3422, 0.1571, 0.2097], ["Cr", "2i", 0.3498, 0.65, 0.2065], ["O", "2i", 0.013, 0.1879, 0.7676], ["O", "2i", 0.071, 0.1898, 0.4165], ["O", "2i", 0.0875, 0.1977, 0.0771], ["O", "2i", 0.258, 0.4595, 0.1342], ["O", "2i", 0.2835, 0.4904, 0.8008], ["O", "2i", 0.3085, 0.4687, 0.4558], ["O", "2i", 0.3692, 0.8485, 0.9808], ["O", "2i", 0.4131, 0.8698, 0.6367], ["O", "2i", 0.4165, 0.8439, 0.3201]]}}, "values": {"formation_energy_eV_per_atom": -2.17, "energy_above_hull_meV_per_atom": 13, "band_gap_eV": 0.0, "states_at_fermi_level_per_eV_per_atom": 0.25, "unenhanced_sommerfeld_coefficient_mJ_per_K2_per_mol_of_atoms": 0.59, "density_g_per_cm3": 4.95, "volume_Å3_per_atom": 9.67, "magnetic_order": "ferromagnetic", "kind_of_order_is_decided_in_this_method": true, "net_moment_μB_per_formula_unit": 12.0, "dimensions_of_bonding": 3, "is_polar": false, "nearest_neighbours_Å": {"Cr–O": 1.85}, "neighbours": {"Cr1 and Cr2": "6 O at 1.89 to 1.92 Å [CrO₆ octahedron, angles 81 to 99°]", "Cr3, Cr4, Cr5 and Cr6": "6 O at 1.85 to 2.07 Å [CrO₆ octahedron, uneven bonds, angles 78 to 104°]", "O1, O2, O3, O4, O5 and O7": "3 Cr at 1.85 to 1.93 Å", "O6 and O8": "4 Cr at 1.93 to 2.06 Å", "O9": "4 Cr at 2.01 to 2.07 Å"}, "shortest_distances_of_other_pairs_Å": {"Cr–Cr": 2.66}, "lowest_mixture_of_other_formulas": [{"formula": "CrO2", "space_group": "P4_2/mnm", "share_of_atoms": 0.643, "formation_energy_eV_per_atom": -2.077, "structure_is_from": "the Materials Project"}, {"formula": "Cr2O3", "space_group": "R-3c", "share_of_atoms": 0.357, "formation_energy_eV_per_atom": -2.375, "structure_is_from": "the Materials Project"}], "energy_above_that_mixture_meV_per_atom": 13}, "notes_on_the_results": {"notes": ["Through their 6 O, Cr1 and Cr2 each share edges with 2 Cr, and corners with 8 Cr (Cr–O–Cr 127 to 133°). Through their 6 O, Cr3 and Cr4 each share a face with 1 Cr, edges with 3 Cr, and corners with 7 Cr (Cr–O–Cr 125 to 135°). Through their 6 O, Cr5 and Cr6 each share edges with 3 Cr, and corners with 8 Cr (Cr–O–Cr 120 to 135°).", "The relaxed crystal is itself among the listed phases, one built by analogy.", "Occupations of the d shells' natural orbitals, out of 1 for each spin, with U = 1 eV on Cr: Cr1, majority 0.97, 0.86, 0.71, 0.41, 0.37 and minority 0.29, 0.28, 0.13, 0.12, 0.09; Cr2, majority 0.97, 0.83, 0.70, 0.41, 0.38 and minority 0.30, 0.28, 0.13 × 2, 0.10; Cr3, majority 0.97, 0.93, 0.83, 0.36, 0.35 and minority 0.26, 0.25, 0.12, 0.10 × 2; Cr4, majority 0.97, 0.91, 0.86, 0.36 × 2 and minority 0.26, 0.25, 0.12, 0.10 × 2. Other sites are left out.", "The electrons with a U may settle in several states, and this is the lowest that a search found in this cell.", "The crystal comes out as a metal with its U, which suits insulators: a U favours moments, and an order of charges or orbitals that would open a gap can be missed."]}, "run_times": {"relaxation_and_ground_state": ["The learned potential PET-OMat, first guess at the structure, which DFT may not use (28 atoms): 8 s on 4 vCPUs (Intel Xeon).", "r²SCAN+U single point, 72 runs: from 6 s (28 atoms, 24 k-points, spin-polarised, light settings) to 2.7 min (56 atoms, 60 k-points, spin-polarised, light settings) on 16 vCPUs, summing to 43 min.", "r²SCAN+U search for the lowest filling of the orbitals, 2 runs (28 atoms, 12 k-points, spin-polarised, light settings): 19 to 63 s each on 4 vCPUs.", "r²SCAN+U relaxation, 6 runs (spin-polarised): from 69 s (28 atoms, 168 k-points, 6 steps) to 2.7 min (28 atoms, 168 k-points, 7 steps) on 16 vCPUs, summing to 13 min.", "r²SCAN+U single point with band energies, 3 runs (28 atoms, 378 k-points, spin-polarised): from 69 s (bands at 44 k-points) to 4.1 min (bands at 227 k-points) on 16 vCPUs, summing to 6.6 min.", "Together these used 17 vCPU-hours."]}}